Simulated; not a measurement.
{"formula": "Na3Tl3IrO8", "space_group": "R-3m", "property": "plasma frequency and Fermi velocity", "method": {"name": "r²SCAN", "program": "The DFT code and BoltzTraP2 26.3.1", "known_error": "In our tests on 28 metals, its plasma frequencies missed the measured ones by 13% in the median and were mostly too high, most of all in the magnets Fe and FeSn, at 1.7 and 2.6 times the measured."}, "notes": ["BoltzTraP2 interpolated the bands from 781 irreducible k-points. The sums over the Fermi surface are at 300 K, without spin–orbit coupling. The plasma frequency is Drude's, unscreened. All electrons are taken to have one mean free path λ, which isn't calculated. Correlations that make electrons heavier are left out.", "These are the figures of the magnetic order that is given, and can change much with that order.", "The remaining notes are on the crystal's structure and ground state.", "Without a U, r²SCAN can turn an insulating oxide or halide with moments into a metal.", "The magnetic orders were compared without spin–orbit coupling, which is strong on Ir, and can change which is lowest.", "r²SCAN can give a metal moments that are too large, or that the real one lacks, and can choose the wrong order."], "caution": "Some of these results are doubtful; see the notes after them.", "structure": {"cell": {"a": 6.705, "c": 16.248}, "sites": [["Na", "9d", 0.5, 0, 0.5], ["Tl", "9e", 0.5, 0, 0], ["Ir", "3a", 0, 0, 0], ["O", "6c", 0, 0, 0.2565], ["O", "18h", 0.1434, 0.8566, 0.0667]], "relaxed_in": "r²SCAN", "starting_structure": "a calculated one from the Alexandria database"}, "values": {"plasma_frequency_eV": 1.39, "rms_fermi_velocity_1e5_m_per_s": 2.02, "resistivity_times_mean_free_path_1e-16_ohm_m2": 53.2, "lowest_plasma_frequency_eV": 0.19, "highest_plasma_frequency_eV": 1.69, "resistivity_times_mean_free_path_along_best_axis_1e-16_ohm_m2": 35.7, "resistivity_times_mean_free_path_along_worst_axis_1e-16_ohm_m2": null, "spin_polarisation_of_current_percent": -100}, "ground_state": {"method": "r²SCAN", "program": "dft", "energy_above_hull_meV_per_atom": 8, "magnetic_order": "ferromagnetic", "kind_of_order_is_decided_in_this_method": false}, "notes_on_the_results": {"notes": ["The plasma frequency is 1.69 eV in the ab plane and 0.19 along c, with a root mean square of 1.39.", "The resistivity times λ is 35.7 × 10⁻¹⁶ Ω m² in the ab plane and 2500 along c, with a harmonic mean of 53.2. A product of over 999 isn't given as a value, since it is only rough, and the k-mesh's noise can make it far too low.", "The mean plasma frequency is 0.00 eV for the majority spin and 1.39 eV for the minority spin, which add in squares. In these sums the two spins have 0.00 and 0.25 states per eV and atom. With one relaxation time, the current's spin polarisation is 100%, in favour of the minority spin.", "A plasma frequency under 0.2 eV may be mostly the k-mesh's noise.", "The remaining notes are on the crystal's structure and ground state.", "The magnetic order is undecided, since the lowest states are too close to rank with confidence.", "The Ir ions lie on a symmetry axis and, by a rough count from the net moment, may have their d level partly filled. Uniform strains that split it led to no clearly lower state, but no run started from a Jahn–Teller distortion that alternates from ion to ion. So r²SCAN could have missed a gap that needs such a distortion, or an order of the orbitals or charges.", "Spin–orbit coupling takes the ground state's density of states at the Fermi level from 0.25 to 0.34 per eV per atom.", "Spin–orbit coupling takes the ground state's largest spin moment from 0.52 to 0.35 μB."]}, "run_times": {"this_property": ["r²SCAN single point with band energies, 7 runs (15 atoms, 8×8×8 k-mesh, spin-polarised): from 21 s (bands at 44 k-points) to 69 s (bands at 781 k-points) on 16 vCPUs (Intel Xeon), summing to 5.2 min.", "BoltzTraP2, band interpolation and Boltzmann transport, 4 runs (15 atoms, 5 bands): from 3 s (111 irreducible k-points) to 5 s (781 irreducible k-points) on 4 vCPUs (AMD EPYC), summing to 15 s.", "Together these used 84 vCPU-minutes."]}}